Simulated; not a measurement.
{"formula": "CuGaTe2", "space_group": "I-42d", "property": "the elastic constants, and the bulk, shear and Young's moduli", "method": {"name": "small strains, starting from the crystal as relaxed in vdW-DF-cx", "program": "VASP 6.6.1", "run_in": "vdW-DF-cx", "as_run": ["VASP strained the relaxed crystal, in vdW-DF-cx."], "in_general": "The cell is strained slightly along each independent direction, its atoms are relaxed, and the elastic constants are read from the stresses, in the ground state's own method and magnetic order. The moduli are Hill's means for a dense polycrystal at 0 K. They say how a perfect crystal gives at first, and nothing of when it yields or breaks. Our DFT code, VASP or ABINIT gives the forces and stresses, and our own scripts fit the constants to them. Outside our DFT code they also relax the atoms, and they correct VASP's stress for its cutoff."}, "notes": ["VASP strained the relaxed crystal, in vdW-DF-cx."], "values": {"bulk_modulus_in_GPa": 54, "shear_modulus_in_GPa": 25, "Young's_modulus_in_GPa": 64}, "structure": {"cell": {"a": 6.018, "c": 12.01}, "sites": [["Cu", "4a", 0, 0, 0], ["Ga", "4b", 0, 0, 0.5], ["Te", "8d", 0.2359, 0.25, 0.125]], "relaxed_in": "vdW-DF-cx", "starting_structure": "a calculated one from the Materials Project"}, "notes_on_the_results": {"notes": ["Elastic constants in GPa (atoms relaxed under strains of about 1%, x along a and y in the plane of a and b): C₁₁ = 74.8, C₁₂ = 43.5, C₁₃ = 43.2, C₃₃ = 74.3, C₄₄ = 33.1, C₆₆ = 33.7.", "A polycrystal, by Hill's mean: bulk modulus 53.8 GPa, shear modulus 24.6 GPa, Young's modulus 64.1 GPa, Poisson's ratio 0.30."]}, "run_times": {"this_calculation": ["The learned potential PET-OMat, finite-difference Hessian to precondition DFT's relaxation, 4 runs (8 atoms): 10 s each on 4 vCPUs (Intel Xeon), summing to 40 s.", "VASP, vdW-DF-cx relaxation in a fixed cell for the elastic constants, 4 runs (8 atoms, 11×11×11 k-mesh): from 4.8 min (2 steps) to 20 min (3 steps) on 16 vCPUs (AMD EPYC), summing to 47 min.", "Together these used 13 vCPU-hours."]}}